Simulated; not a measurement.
{"formula": "CaMnAl4SiO3(PO4)3(OH)5", "space_group": "C2/m", "property": "electric field gradients and quadrupole couplings", "method": {"name": "r²SCAN+U (U = 1.7 eV on Mn)", "program": "dft", "known_error": "In our tests on 74 crystals, none a known magnet or with a U, 83 quadrupole couplings lay typically 10% from the measured ones, but small ones can be far off, and in four salts with nearly degenerate d orbitals Fe's Mössbauer splittings were mostly 1.6 to 3 times too large."}, "notes": ["The gradients are for atoms at rest. Vzz is the tensor's principal value of largest size. A coupling is the size of eQVzz/h, for the isotope's tabulated quadrupole moment Q (Stone, IAEA, INDC(NDS)-0833, 2021). A site's number counts its element's sites in the structure's order.", "The gradients are those of the magnetic state, whose order, uneven filling of the orbitals or slight distortion can give a site a gradient or an asymmetry that the structure's symmetry forbids. Where it makes a site's atoms differ, the largest is given. An NQR line leaves out the hyperfine field of that order, which would split it.", "Our tests had no ²H. Where water or a CH₃, NH₃ or NH₄ group turns, a measured coupling is an average, and can be far smaller.", "The remaining notes are on the crystal's structure and ground state.", "In our tests on oxides of divalent Mn or Ni, the gap in r²SCAN with a U was mostly too narrow, by up to 1.8 eV.", "r²SCAN+U can choose the wrong magnetic order, or give one to a crystal that really has none."], "caution": "Some of these results are doubtful; see the notes after them.", "values": {"sites": {"Ca": {"Vzz_1e21_V_per_m2": -3.05, "asymmetry": 0.16, "isotope": "43Ca", "quadrupole_coupling_size_MHz": 3.01, "highest_NQR_line_MHz": 0.643}, "Mn": {"Vzz_1e21_V_per_m2": -5.8, "asymmetry": 0.24, "isotope": "55Mn", "quadrupole_coupling_size_MHz": 46.3, "highest_NQR_line_MHz": 13.7}, "Al1": {"Vzz_1e21_V_per_m2": -1.82, "asymmetry": 0.25, "Vzz_axis": "towards a neighbouring O", "isotope": "27Al", "quadrupole_coupling_size_MHz": 6.44, "highest_NQR_line_MHz": 1.91}, "Al2": {"Vzz_1e21_V_per_m2": -3.04, "asymmetry": 0.67, "Vzz_axis": "towards a neighbouring O", "isotope": "27Al", "quadrupole_coupling_size_MHz": 10.8, "highest_NQR_line_MHz": 3.01}, "H1": {"Vzz_1e21_V_per_m2": 4.19, "asymmetry": 0.07, "isotope": "2H", "quadrupole_coupling_size_MHz": 0.289, "highest_NQR_line_MHz": 0.222}, "H2": {"Vzz_1e21_V_per_m2": 3.91, "asymmetry": 0.08, "isotope": "2H", "quadrupole_coupling_size_MHz": 0.27, "highest_NQR_line_MHz": 0.208}, "H3": {"Vzz_1e21_V_per_m2": 2.77, "asymmetry": 0.01, "isotope": "2H", "quadrupole_coupling_size_MHz": 0.192, "highest_NQR_line_MHz": 0.144}, "H4": {"Vzz_1e21_V_per_m2": 3.39, "asymmetry": 0.14, "isotope": "2H", "quadrupole_coupling_size_MHz": 0.234, "highest_NQR_line_MHz": 0.184}, "Si": {"Vzz_1e21_V_per_m2": 1.85, "asymmetry": 0.11}, "P1": {"Vzz_1e21_V_per_m2": -2.58, "asymmetry": 0.97}, "P2": {"Vzz_1e21_V_per_m2": -0.84, "asymmetry": 0.77}, "O1": {"Vzz_1e21_V_per_m2": 9.2, "asymmetry": 0.31, "isotope": "17O", "quadrupole_coupling_size_MHz": 5.7, "highest_NQR_line_MHz": 1.68}, "O2": {"Vzz_1e21_V_per_m2": 7.68, "asymmetry": 0.24, "isotope": "17O", "quadrupole_coupling_size_MHz": 4.76, "highest_NQR_line_MHz": 1.41}, "O3": {"Vzz_1e21_V_per_m2": 11.8, "asymmetry": 0.44, "isotope": "17O", "quadrupole_coupling_size_MHz": 7.33, "highest_NQR_line_MHz": 2.12}, "O4": {"Vzz_1e21_V_per_m2": 8.32, "asymmetry": 0.25, "isotope": "17O", "quadrupole_coupling_size_MHz": 5.15, "highest_NQR_line_MHz": 1.53}, "O5": {"Vzz_1e21_V_per_m2": 12.3, "asymmetry": 0.71, "isotope": "17O", "quadrupole_coupling_size_MHz": 7.64, "highest_NQR_line_MHz": 2.12}, "O6": {"Vzz_1e21_V_per_m2": -6.08, "asymmetry": 0.88, "isotope": "17O", "quadrupole_coupling_size_MHz": 3.76, "highest_NQR_line_MHz": 1.02}, "O7": {"Vzz_1e21_V_per_m2": 5.05, "asymmetry": 0.41, "isotope": "17O", "quadrupole_coupling_size_MHz": 3.12, "highest_NQR_line_MHz": 0.909}, "O8": {"Vzz_1e21_V_per_m2": 9.52, "asymmetry": 0.47, "isotope": "17O", "quadrupole_coupling_size_MHz": 5.89, "highest_NQR_line_MHz": 1.7}, "O9": {"Vzz_1e21_V_per_m2": -10.6, "asymmetry": 0.9, "isotope": "17O", "quadrupole_coupling_size_MHz": 6.57, "highest_NQR_line_MHz": 1.77}, "O10": {"Vzz_1e21_V_per_m2": 9.67, "asymmetry": 0.25, "isotope": "17O", "quadrupole_coupling_size_MHz": 5.99, "highest_NQR_line_MHz": 1.78}, "O11": {"Vzz_1e21_V_per_m2": 10.3, "asymmetry": 0.08, "isotope": "17O", "quadrupole_coupling_size_MHz": 6.36, "highest_NQR_line_MHz": 1.91}, "O12": {"Vzz_1e21_V_per_m2": 9.92, "asymmetry": 0.59, "isotope": "17O", "quadrupole_coupling_size_MHz": 6.14, "highest_NQR_line_MHz": 1.74}, "O13": {"Vzz_1e21_V_per_m2": 9.37, "asymmetry": 0.4, "isotope": "17O", "quadrupole_coupling_size_MHz": 5.8, "highest_NQR_line_MHz": 1.69}}}, "structure": {"cell": {"a": 17.171, "b": 11.471, "c": 7.319, "beta": 113.78}, "sites": [["Ca", "4g", 0, 0.2424, 0], ["Mn", "4i", 0.2134, 0, 0.9474], ["Al", "8j", 0.1176, 0.3714, 0.7707], ["Al", "8j", 0.1322, 0.1337, 0.4978], ["H", "4i", 0.173, 0, 0.3024], ["H", "4i", 0.31, 0, 0.6263], ["H", "4i", 0.3614, 0, 0.9374], ["H", "8j", 0.046, 0.2903, 0.4536], ["Si", "4i", 0.4479, 0, 0.6628], ["P", "4i", 0.0337, 0, 0.7669], ["P", "8j", 0.2097, 0.2457, 0.194], ["O", "4i", 0.0929, 0, 0.6462], ["O", "4i", 0.0957, 0, 0.9849], ["O", "4i", 0.1776, 0, 0.4383], ["O", "4i", 0.3473, 0, 0.0564], ["O", "4i", 0.3674, 0, 0.7298], ["O", "4i", 0.4056, 0, 0.418], ["O", "8j", 0.0043, 0.3835, 0.7548], ["O", "8j", 0.0228, 0.1094, 0.2828], ["O", "8j", 0.0885, 0.2585, 0.5779], ["O", "8j", 0.1384, 0.2684, 0.9863], ["O", "8j", 0.1639, 0.2241, 0.3307], ["O", "8j", 0.2306, 0.1474, 0.7391], ["O", "8j", 0.2376, 0.3617, 0.8151]], "relaxed_in": "r²SCAN+U (U = 1.7 eV on Mn)", "starting_structure": "a calculated one from the Materials Project"}, "ground_state": {"method": "r²SCAN+U", "program": "dft", "energy_above_hull_meV_per_atom": 0, "magnetic_order": "antiferromagnetic"}, "notes_on_the_results": {"notes": ["By Löwdin's projections, Al1's p orbital along the axis of Vzz holds 0.41 electrons, and the two across it 0.41 each on average; Al2's p orbital along the axis of Vzz holds 0.41 electrons, and the two across it 0.41 each on average. These counts move charge from anions to cations, so they compare only between sites with like neighbours, and to about 0.03 electron. In our tests an imbalance of under 0.2 electron followed the gradient poorly.", "Where the asymmetry is near 1, Vzz's sign and axis say little."]}, "run_times": {"this_property": ["r²SCAN+U single point with electric field gradients (70 atoms, 72 k-points, spin-polarised): 2.2 min on 16 vCPUs (AMD EPYC).", "r²SCAN+U single point (70 atoms, 72 k-points, spin-polarised): 3.3 min on 16 vCPUs (AMD EPYC).", "Together these used 87 vCPU-minutes."]}}